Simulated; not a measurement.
{"film": "amorphous Ga–Zn oxide (Ga:Zn = 1:1)", "defect": "one H in an oxygen vacancy", "method": "Plane-wave PAW DFT in VASP 6.6.1, with the potentials In_d, Ga_d_GW, Zn, O and H, at 450 eV, in a periodic amorphous cell of about 72 metal atoms, made self-consistent at the one k-point (¼, ¼, ¼). Each run begins with a rough one in PBEsol, which in a charged cell gives a BRMIX warning, as it starts from neutral atoms. Every run is a single point at a structure that r²SCAN relaxed in our DFT code, in a cell that a learned potential had quenched. A defect's structure is a minimum from a search about one site. It needn't be the lowest there, nor its charge the stable one. The cell has one defect for about 100 O, and a uniform background cancels any charge. Its O are matched to the perfect film's by the least movement, which also names any vacant site, and a distance from the defect is from the nearest of that site and its H. r²SCAN and LAK are meta-GGAs, and HSE06 is a screened hybrid. A quadrupole coupling, as NMR sees it, is C_Q = eQV_zz/h, where V_zz is the largest principal value in size of the electric field gradient at the nucleus, with the atoms at rest and no spin. η is that tensor's asymmetry, from 0 to 1, and near 1 the sign of C_Q means little. Q is 2.85783 for ²H, −25.58 for ¹⁷O, 772 for ¹¹⁵In, 107 for ⁷¹Ga and 122 for ⁶⁷Zn, in mb (Pyykkö, Mol. Phys. 116, 1328, 2018), the last good to 8%. The cores are frozen, so their polarisation is left out. The atoms described are any H, any hydroxyl's O, the nearest metal to any H on metal and, where electrons are trapped, the nearby metal or pair of metals whose spheres gain most s electrons in r²SCAN. Beside an H, those must also match the metals that hold the electrons in our DFT code. If that leaves no O or no metal, the most changed one is added, which is that within 4 Å whose 1s level the defect moves most, up or down. In, Ga and Zn count as bonded to O within 2.65, 2.35 and 2.5 Å, and to H within 2.45, 2.2 and 2.25, and H to O within 1.3.", "film's_making": "The film is modelled by 8 cubic, periodic and stoichiometric cells of 162 atoms, with no surface and no hydrogen of their own. A learned potential cooled each from a melt, at 10 K/ps from 1,900 to 700 K, at no pressure. r²SCAN relaxed the cells to zero pressure, though a cube keeps a shear stress of about 1 GPa, and aged them: it put a vacancy (neutral, and +2) or a proton at each O, or a hydride beside each metal atom, relaxed, undid that and relaxed again, and kept any form that was over 0.04 eV lower with no O–O or metal–metal bond. A wider search can still find lower ones. A sputtered or ALD film isn't made so, and its structure may differ.", "known_errors": "Against PySCF's r²SCAN with all electrons in 11 small molecules, the gradients at In, Ga and Zn were on average 10 to 12% too small with the usual potentials, and 2 to 4% with semicore ones, which free the next s and p shells. With either they were about 4% too small at O, and 3% too large at H. In four cells of amorphous InGaZnO₄, semicore potentials raised In's by 10%, Ga's by 9% and Zn's by 4%. No value here is corrected for that. In five defects' cells with the usual potentials, a cutoff of 600 eV or four k-points moved an element's in r²SCAN by under 1% on average. No larger cell was tried, and no second code has repeated a film.", "lab_check": "Against seven measured couplings of Zn, Ga and O in crystalline oxides and hydroxides, r²SCAN's median miss was 20%, which misses our bar of 15%, LAK's 20% and HSE06's 18%. r²SCAN's were 20 to 26% too small at three Ga, 43% at the one Zn, and up to 17% too large at three O. With semicore potentials, which we tried afterwards, its median miss was 18%. We found none at In or H, or in a film.", "series": "Quadrupole couplings: single H atoms in oxygen vacancies in amorphous Ga–Zn oxide (Ga:Zn = 1:1)", "cell": {"name": "cell 2, site 102", "atoms_with_no_defect": "Ga36 Zn36 O90", "side_Å": 12.53, "film's_density_g/cm³": 5.17}, "charge": "+1", "hydrogen_is": "H on metal", "metals_about_the_vacant_site_in_the_perfect_film": "Ga3", "atoms_within_4_Å_of_the_defect_or_described_below,_by_their_numbers_in_this_cell,_xyz_in_Å": "the vacant site: -0.28 0.10 0.04; H 161: 0.00 0.00 0.00; Ga 23: 0.44 1.16 -1.11; Ga 19: 0.97 -1.41 -0.25; O 130: 0.66 -2.11 1.37; O 139: 0.45 0.04 -2.58; Ga 24: -1.63 1.02 2.17; O 107: -0.94 2.37 -1.31; O 126: 1.82 2.08 -0.48; O 142: -2.75 1.33 0.71; O 108: 0.12 -2.43 -1.50; O 101: -0.30 2.29 1.94; O 110: 2.72 -0.97 -0.54; O 109: -1.10 -0.59 2.82; O 104: 1.96 0.17 2.23; Zn 36: 1.87 1.99 1.45; O 133: -2.05 -2.52 0.39; Ga 9: 0.71 -1.08 2.95; Zn 64: -2.89 1.55 -1.18; Ga 29: -0.71 -1.53 -3.04; Zn 71: -0.82 3.54 0.43; Zn 46: -2.17 -2.13 2.30; Zn 58: 3.61 -0.35 1.23; Ga 25: -1.06 -3.64 -0.63; O 78: -2.44 -2.11 -2.41", "nuclei": [{"nucleus": "²H of atom 161", "is": "an H on metal", "neighbours_(and_how_many_O_each_metal_has)": "Ga at 1.67 Å (3 O), Ga at 1.73 Å (3 O); nearest O at 2.60 and 2.62 Å", "C_Q_MHz": {"r²SCAN": 0.055, "LAK": 0.058, "HSE06": 0.057}, "η": {"r²SCAN": 0.75, "LAK": 0.75, "HSE06": 0.76}}, {"nucleus": "¹⁷O of atom 142", "is": "the most changed O within 4 Å", "neighbours_(and_how_many_O_each_metal_has)": "Ga at 1.87 Å (4 O), Ga at 1.89 Å (4 O), Zn at 1.90 Å (4 O)", "from_the_defect_Å": 2.84, "in_the_perfect_film": "Ga at 1.84 Å (4 O), Ga at 1.87 Å (4 O), Zn at 1.95 Å (4 O)", "moved_from_there_Å": 0.07, "in_the_perfect_film_in_r²SCAN": {"C_Q_MHz": 5.87, "η": 0.06}, "C_Q_MHz": {"r²SCAN": 5.77, "LAK": 5.5, "HSE06": 5.92}, "η": {"r²SCAN": 0.24, "LAK": 0.22, "HSE06": 0.24}}, {"nucleus": "⁷¹Ga of atom 23", "is": "the nearest metal to an H on metal", "neighbours": "O at 1.78, 1.84 and 1.85 Å; H at 1.67 Å; nearest metal Ga at 2.76 Å", "from_the_defect_Å": 1.67, "in_the_perfect_film": "O at 1.79, 1.85, 1.85 and 1.85 Å; nearest metal Ga at 2.88 Å", "moved_from_there_Å": 0.16, "in_the_perfect_film_in_r²SCAN": {"C_Q_MHz": -15.8, "η": 0.71}, "C_Q_MHz": {"r²SCAN": 19.8, "LAK": 19.9, "HSE06": 20.9}, "η": {"r²SCAN": 0.88, "LAK": 0.88, "HSE06": 0.89}}], "other_atoms_within_4_Å": {"columns": "the atom (and its neighbours), its distance from the defect in Å, C_Q in MHz in the perfect film in r²SCAN, the same here in r²SCAN, LAK and HSE06, and η here in r²SCAN", "rows": ["Ga 19 (3 O and 1 H, was 4 O) 1.73 9.5 24.8 24.8 25.8 0.27", "O 130 (Ga3) 2.60 4.58 4.75 4.48 4.93 0.58", "O 139 (Ga3) 2.62 5.96 6.05 5.75 6.20 0.12", "Ga 24 (4 O) 2.68 -13.5 20.6 20.6 21.3 0.45", "O 107 (Ga2Zn2) 2.72 1.86 2.05 1.94 2.18 0.55", "O 126 (GaZn2) 2.81 -4.73 4.68 4.43 4.81 0.97", "O 108 (Ga3) 2.86 3.88 3.85 3.65 3.98 0.79", "O 101 (GaZn3) 2.89 2.87 2.89 2.69 3.01 0.64", "O 110 (Ga2Zn) 2.94 5.49 5.46 5.13 5.61 0.29", "O 109 (Ga2Zn) 2.98 3.93 4.83 4.55 4.98 0.46", "O 104 (GaZn3) 2.98 2.23 2.39 2.30 2.42 0.61", "Zn 36 (5 O) 3.09 9.1 13.1 13.4 13.5 0.14", "O 133 (Ga2Zn) 3.18 5.01 4.74 4.34 4.94 0.68", "Ga 9 (5 O) 3.22 -24.0 -19.1 -19.2 -19.6 0.64", "Zn 64 (4 O) 3.23 -22.5 -26.7 -27.0 -27.8 0.68", "Ga 29 (5 O) 3.48 22.8 22.3 22.3 22.8 0.25", "Zn 71 (4 O) 3.50 19.2 16.1 16.3 16.6 0.70", "Zn 46 (4 O) 3.69 15.8 15.3 15.7 15.6 0.75", "Zn 58 (4 O) 3.83 -21.9 -24.6 -25.0 -25.5 0.79", "Ga 25 (4 O) 3.84 18.0 18.6 18.8 19.5 0.80", "O 78 (Ga2Zn) 3.95 4.70 4.74 4.54 4.84 0.90"]}, "run_times": ["r²SCAN ground state, with core levels and field gradients, in VASP, 2 runs (162 atoms): 400 to 682 s each on 16 vCPUs (AMD EPYC, Intel Xeon).", "LAK ground state, with core levels and field gradients, in VASP (162 atoms): 678 s on 16 vCPUs (AMD EPYC).", "HSE06 ground state, with core levels and field gradients, in VASP (162 atoms): 1,941 s on 16 vCPUs (Intel Xeon)."]}